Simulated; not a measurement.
{"formula": "Ca3Ag3Zn8", "space_group": "Immm", "property": "orbital make-up of the electronic states", "method": {"name": "r²SCAN, with Löwdin's projections of the states", "program": "our DFT code", "known_error": "In our tests on 61 crystals, our DFT code and VASP agreed within 0.05 eV on a centre and 1 point on a share nine times in ten, but another choice of orbitals often changes a share by 10 to 60% of itself, and typically moves a centre by 0.1 eV, or by 0.3 for an early metal's d and 0.7 for a metal's p."}, "notes": ["Our DFT code projects the states on free atoms' orbitals, made orthogonal by Löwdin's method, and our own script averages over energy, so counts and shares are approximate.", "A shell's centre is the mean energy of the middle 80% of its filled states, over all its element's atoms, and its marks are the means around their 10% and 90% points. Its count includes its share of the bonds, so a formally empty shell has one too.", "In our tests against measurement (in arXiv:1505.05245 and arXiv:2007.11150), r²SCAN put the d states of Zn and Cd 1.6 to 3.2 eV too high.", "Energies are from the Fermi level, and states are counted down to −12 eV, or −17 for Zn 3d. A shell may have gaps between its marks, so its centre is a mean and needn't be a level. Weight in a distant band can pull a mark far out, and the centre too.", "Densities of states are of both spins, and are converged to about 5%, except beside narrow peaks and in dips. Those at the Fermi level are averaged over about 0.1 eV, so beside a steep edge they take in its tail.", "The empty d shell of Ca is projected on for the shares, and not for the counts.", "The d shell of Ca is wide enough to take in part of the neighbours' states, so its weight at the Fermi level can be too high."], "caution": "Some of these results are doubtful; see the notes after them.", "values": {"filled_shells": {"Ag 4d": {"electrons_per_atom": 9.9, "centre_eV": -5.09, "lower_mark_eV": -6.1, "upper_mark_eV": -4.2}, "Zn 3d": {"electrons_per_atom": 10.0, "centre_eV": -7.49, "lower_mark_eV": -7.9, "upper_mark_eV": -7.0}}, "states_at_the_fermi_level_per_eV_per_atom": 0.39, "mean_states_per_eV_per_atom_in_ranges_from_the_fermi_level": {"−1.5 to 0 eV": 0.36, "−0.3 to 0 eV": 0.4, "0 to 0.3 eV": 0.38, "0 to 1.5 eV": 0.4}, "shares_at_the_fermi_level_percent": {"Ca 3d": 31, "Ag 4d": 2, "Zn 3d": 1, "the rest": 66}, "states_at_the_fermi_level_per_eV_per_atom_of_its_element": {"Ca 3d": 0.57, "Ag 4d": 0.034, "Zn 3d": 0.006}}, "structure": {"cell": {"a": 4.411, "b": 9.052, "c": 13.228}, "sites": [["Ca", "2a", 0, 0, 0], ["Ca", "4i", 0, 0, 0.3057], ["Ag", "2d", 0.5, 0, 0.5], ["Ag", "4h", 0, 0.213, 0.5], ["Zn", "8l", 0, 0.276, 0.1336], ["Zn", "8l", 0, 0.3584, 0.3261]], "relaxed_in": "r²SCAN", "starting_structure": "a calculated one from the Alexandria database"}, "ground_state": {"method": "r²SCAN", "program": "our DFT code", "energy_above_hull_meV_per_atom": 12, "magnetic_order": "none"}, "notes_on_the_results": {"notes": ["Within 1.5 eV of the Fermi level the density of states, per eV and atom and averaged over about 0.1 eV, is highest (0.46) at +1.10 eV. Within 1.5 eV of the Fermi level it is lowest (0.28) at the lower end of that range.", "The rest of the states lies in shells that aren't named, such as most elements' outer s, or in no orbital, as between the atoms. At the Fermi level it is so large that the named shells are a poor description. Most metals' empty p shells aren't projected on, so their neighbours' counts and shares take in part of that weight."]}, "run_times": {"this_property": ["Our DFT code, r²SCAN single point with density of states, 2 runs (14 atoms, 9×9×9 k-mesh, 17×17×17 k-mesh for the density of states): 1.7 to 1.9 min each on 16 vCPUs (AMD EPYC).", "Of these, the runs added for the analysis of the shells (methods run: r²SCAN) used 27 vCPU-minutes.", "Of these, the runs added for the analysis of the Fermi level (methods run: r²SCAN) used 30 vCPU-minutes.", "A calculation may also rest on runs that weren't added for it."]}}